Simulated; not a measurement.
{"formula": "ZrTaAu", "space_group": "P4/nmm", "property": "plasma frequency and Fermi velocity", "method": {"name": "r²SCAN", "program": "The DFT code and BoltzTraP2 26.3.1", "known_error": "In our tests on 28 metals, its plasma frequencies missed the measured ones by 13% in the median and were mostly too high, most of all in the magnets Fe and FeSn, at 1.7 and 2.6 times the measured."}, "notes": ["BoltzTraP2 interpolated the bands from 180 irreducible k-points. The sums over the Fermi surface are at 300 K, without spin–orbit coupling. The plasma frequency is Drude's, unscreened. All electrons are taken to have one mean free path λ, which isn't calculated. Correlations that make electrons heavier are left out."], "values": {"plasma_frequency_eV": 4.3, "rms_fermi_velocity_1e5_m_per_s": 4.09, "resistivity_times_mean_free_path_1e-16_ohm_m2": 11.4, "lowest_plasma_frequency_eV": 3.28, "highest_plasma_frequency_eV": 4.73, "resistivity_times_mean_free_path_along_best_axis_1e-16_ohm_m2": 9.31, "resistivity_times_mean_free_path_along_worst_axis_1e-16_ohm_m2": 20.9}, "structure": {"origin_choice": 2, "cell": {"a": 3.481, "c": 9.511}, "sites": [["Zr", "2c", 0.25, 0.25, 0.2388], ["Ta", "2c", 0.25, 0.25, 0.5745], ["Au", "2c", 0.25, 0.25, 0.9152]], "relaxed_in": "r²SCAN", "starting_structure": "a calculated one from the Alexandria database"}, "ground_state": {"method": "r²SCAN", "program": "dft", "energy_above_hull_meV_per_atom": 57, "magnetic_order": "none"}, "notes_on_the_results": {"notes": ["The plasma frequency is 4.73 eV in the ab plane and 3.28 along c, with a root mean square of 4.30. On their own k-mesh, these sums have 0.81 states per eV and atom at the Fermi level.", "The resistivity times λ is 9.31 × 10⁻¹⁶ Ω m² in the ab plane and 20.9 along c, with a harmonic mean of 11.4."]}, "run_times": {"this_property": ["r²SCAN single point with band energies, 2 runs (6 atoms, 384 k-points): 9 s (bands at 72 k-points) and 11 s (bands at 180 k-points) on 4 vCPUs (AMD EPYC).", "r²SCAN single point with band energies (6 atoms, 384 k-points, bands at 320 k-points): 8 s on 16 vCPUs (AMD EPYC).", "BoltzTraP2, band interpolation and Boltzmann transport, 2 runs (6 atoms, 5 bands): 4 s (72 irreducible k-points) and 4 s (180 irreducible k-points) on 4 vCPUs (AMD EPYC).", "Together these used 4.0 vCPU-minutes."]}}